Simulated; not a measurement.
{"molecule": "BH2(NHtBu)", "what": "How (tert-butylamino)borane ionises, takes up an electron and breaks into ions, in the gas", "formula": "C4H12BN", "ligands": {"NHtBu": "tert-butylamido"}, "about": "Each species is calculated as one molecule in vacuum, in its lowest form found. Molecules are chosen to fill series, and some have never been made.", "series": ["The ions of MH2(NHtBu), in the gas", "The ions of B(NHtBu)X2, in the gas", "The ions of BH2X, in the gas", "Ions by the loss of H from MH2(NHtBu), in the gas", "Ions by the loss of X from B(NHtBu)X2, in the gas", "Ions by the loss of H from BH2X, in the gas", "Ions by the loss of NHtBu from MH2(NHtBu), in the gas", "Ions by the loss of NHtBu from B(NHtBu)X2, in the gas", "Ions by the loss of X from BH2X, in the gas"], "method": {"program": "PySCF 2.15.1, with density fitting. Our own code converges most of its orbitals, by direct minimisation, moves the atoms, and does some of its sums in a faster order.", "structures": "Relaxed in ωB97X-D3(BJ) and def2-TZVP (def2-SVP on C and H past 12 atoms), with core potentials beyond Kr, and with diffuse s and p functions for an anion. Differences of its forces gave the harmonic vibrations. Hirshfeld's charges and spins rest on spherical, spin-restricted Hartree–Fock atoms in their ground configurations, with fractional fillings.", "search": "A neutral's shapes, conformers and spins were searched with the learned potential OrbMol-v2, and then with DFT. Each ion was relaxed in its likely spins, first in def2-SVP, from the neutral's structure, from forms that the potential proposed and, with up to 8 atoms, from stretched and bent ones. It's the lowest form that any start reached, even if its bonds changed. Other isomers weren't searched for, and may lie lower.", "energies": "Differences of single points on those structures, with all electrons and scalar relativity (X2C), in x2c-TZVPPall with diffuse s, p and d functions (on H, x2c-TZVPall with a diffuse s). Each electronic state is the lowest found in ωB97X-D3(BJ), and the other methods start from it. Open shells are unrestricted, and so is a singlet where that was found to lower it. The main method is ωB97M-V, whose VV10 term is added after convergence, and B2GP-PLYP is a double hybrid. Each species has the spin that is lowest in ωB97M-V, unless all three other functionals put another lower. PBE0, and r²SCAN more so, tend to spread a hole or an extra electron too widely, which makes such ions too stable. An anion counts only if it holds its electron, in ωB97M-V and at its own structure, since the energy of one that doesn't depends on the basis.", "CCSD(T)": "On BHandHLYP's determinant of the same state, in x2c-QZVPPall with diffuse s to f functions (on H, x2c-TZVPPall with diffuse s and p). The empty orbitals are cut to the natural ones with fillings over about 10⁻⁴, and MP2 adds the rest. The valence is correlated, with the outer core of groups 1 to 12 and the filled d shell of groups 13 and 14. It isn't extrapolated to a complete basis.", "shared_terms": "Every method's value includes the same spin–orbit shift, from two-component X2C with Boettger's screening, in a split-valence basis, with 30% exact and 70% non-collinear Slater exchange, whose spin part is scaled where a transition metal's spin would otherwise change. In tests that scaling itself lowered a state by up to 0.14 eV (2% of an ionisation energy), and which states had it isn't recorded. The shift can also miss much of a degenerate level's lowering, which matters most in small radicals of heavy metals. Adiabatic values and thresholds are for 0 K, with the same unscaled zero-point energies. Vertical ones have none. An affinity is positive where the anion lies below the neutral.", "neutrals_whose_search_was_refined_in_PBE0-D3(BJ)_in_dft": ["BH2(NHtBu)", "BH2", "NHtBu"]}, "checks_against_measurements": ["On 58 measured vertical ionisation energies of main-group molecules (all closed-shell, and mostly halides, hydrides and organics), ωB97M-V is off by a mean of 0.14 eV (1.3%), which passes the limit of 3% that was set beforehand, as do its trends. Its mean signed error is -0.7%, and its largest is 0.64 eV. Its differences between related molecules are 8% off, and 123 of the 123 that are clearly not zero have the right sign. The other methods' mean errors are PBE0-D3(BJ) 2.6% on 58, r²SCAN-D4 3.9% on 58, B2GP-PLYP-D3(BJ) 1.5% on 58, CCSD(T) 0.8% on 57.", "On 34 measured adiabatic ionisation energies of main-group molecules (mostly small hydrides, halides and alkyls, and none of Ga, In, Sn or Zn), ωB97M-V is off by a mean of 0.16 eV (1.6%), which passes the limit of 3% that was set beforehand, as do its trends. It had no case like this one, so this counts as unchecked.", "On 16 measured thresholds of dissociative ionisation (of halomethanes, three hydrides and three carbonyls), ωB97M-V is off by a mean of 0.25 eV (2.1%), which passes the limit of 3% that was set beforehand, as do its trends. It had no case like this one, so this counts as unchecked.", "Vertical affinities and the other thresholds have no check of their own."], "check_of_the_search": "120 of these molecules, of up to 25 atoms, were drawn at random and calculated again from other starts, with twice the search. Of 63 main-group ones, 59 kept their ionisation energies and adiabatic affinity within 0.05 eV (about 0.5% of an ionisation energy), and in 1 a value changed by over 0.2 eV or only one search found the ion. Of 57 with a transition metal, 54 kept their ionisation energies and adiabatic affinity within 0.05 eV (about 0.5% of an ionisation energy), and in none a value changed by over 0.2 eV or only one search found the ion.", "check_in_a_second_code": "Psi4 1.11 repeated ωB97M-V's single points for 56 small molecules drawn at random, from its own first guess and with no search for the electronic state. Of 99 adiabatic ionisation energies and affinities, 88 agree within 0.02 eV (about 0.2% of an ionisation energy, or 1% of an affinity), and 9 differ by over 0.1 eV. In 8 of those Psi4's total energies are the higher, as they would be if it stopped in a higher state. The median difference is 0.3 meV. ", "doubts": ["Some of these results are doubtful; see the notes after them."], "ionisation": {"vertical_ionisation_energy": {"eV": {"ωB97M-V": 9.87, "PBE0-D3(BJ)": 9.69, "r²SCAN-D4": 9.61, "B2GP-PLYP-D3(BJ)": 9.88, "CCSD(T)": 9.98}, "agreement": "They agree on its sign, and span 0.37 eV (4% of ωB97M-V's).", "of_which_eV": {"spin–orbit": 0.0}}, "adiabatic_ionisation_energy": {"eV": {"ωB97M-V": 9.29, "PBE0-D3(BJ)": 9.12, "r²SCAN-D4": 9.01, "B2GP-PLYP-D3(BJ)": 9.29, "CCSD(T)": 9.41}, "agreement": "They agree on its sign, and span 0.40 eV (4% of ωB97M-V's).", "of_which_eV": {"zero-point": -0.11, "spin–orbit": 0.0}}, "the_ion's_relaxation_from_the_neutral's_structure_in_ωB97M-V_eV": -0.47, "the_orbital_that_is_emptied_in_ωB97M-V": {"percent_on": {"N 2p": 60, "C 2p": 19, "B 2p": 15}, "rms_radius_Å": 1.6, "without_that_electron_it_is_a": "doublet"}}, "attachment": {"notes": ["At the neutral's structure, BH2(NHtBu)⁻ isn't bound in these calculations, so no vertical affinity is given.", "No form of BH2(NHtBu)⁻ was found that holds its electron and lies less than 1 eV above BH2(NHtBu), in ωB97X-D3(BJ) and without zero-point energy."]}, "breaking": {"a_threshold_is": "The least energy that an electron has to bring, for two parts at rest in their lowest forms. An ion can appear later than that, since no barrier or rate of breaking is calculated, and attachment happens only at the molecule's resonances, which aren't calculated either. A negative threshold means that the step gives out energy. To break a bond into neutrals or an ion pair, an electron usually has to excite the molecule first, which can take several eV more than the energy given. Only the breaks that are listed were calculated, and another, such as one within a ligand or the loss of H2 or HX, may need less.", "breaks": [{"parts": [{"species": "BH(NHtBu)", "name": "(tert-butylamido)hydridoboron", "spins": {"BH(NHtBu)": "doublet", "BH(NHtBu)⁺": "singlet", "BH(NHtBu)⁻": "singlet"}, "in_ωB97M-V_eV": {"adiabatic ionisation energy": 6.08, "adiabatic electron affinity": -0.01}}, {"species": "H", "name": "hydrogen atom", "spins": {"H": "doublet", "H⁺": "singlet", "H⁻": "singlet"}, "in_ωB97M-V_eV": {"adiabatic ionisation energy": 13.45, "adiabatic electron affinity": 0.76}}], "thresholds": [{"bond dissociation energy at 0 K": "BH2(NHtBu) → BH(NHtBu) + H", "eV": {"ωB97M-V": 4.54, "PBE0-D3(BJ)": 4.29, "r²SCAN-D4": 4.24, "B2GP-PLYP-D3(BJ)": 4.41, "CCSD(T)": 4.49}, "agreement": "They agree on its sign, and span 0.30 eV (7% of ωB97M-V's).", "of_which_eV": {"zero-point": -0.32, "spin–orbit": 0.0}}, {"dissociative ionisation": "e⁻ + BH2(NHtBu) → BH(NHtBu)⁺ + H + 2 e⁻", "eV": {"ωB97M-V": 10.61, "PBE0-D3(BJ)": 10.6, "r²SCAN-D4": 10.61, "B2GP-PLYP-D3(BJ)": 10.58, "CCSD(T)": 10.72}, "agreement": "They agree on its sign, and span 0.14 eV (1% of ωB97M-V's).", "of_which_eV": {"zero-point": -0.32, "spin–orbit": 0.0}, "dissociation_energy_of_BH2(NHtBu)⁺_into_these_in_ωB97M-V_eV": 1.32}, {"dissociative ionisation": "e⁻ + BH2(NHtBu) → BH(NHtBu) + H⁺ + 2 e⁻", "eV": {"ωB97M-V": 17.99, "PBE0-D3(BJ)": 17.93, "r²SCAN-D4": 17.85, "B2GP-PLYP-D3(BJ)": 17.99, "CCSD(T)": 18.09}, "agreement": "They agree on its sign, and span 0.24 eV (1% of ωB97M-V's).", "of_which_eV": {"zero-point": -0.32, "spin–orbit": 0.0}, "dissociation_energy_of_BH2(NHtBu)⁺_into_these_in_ωB97M-V_eV": 8.7}, {"dissociative attachment": "e⁻ + BH2(NHtBu) → BH(NHtBu)⁻ + H", "eV": {"ωB97M-V": 4.55, "PBE0-D3(BJ)": 4.48, "r²SCAN-D4": 4.46, "B2GP-PLYP-D3(BJ)": 4.6, "CCSD(T)": 4.5}, "agreement": "They agree on its sign, and span 0.14 eV (3% of ωB97M-V's).", "of_which_eV": {"zero-point": -0.39, "spin–orbit": 0.0}}, {"dissociative attachment": "e⁻ + BH2(NHtBu) → BH(NHtBu) + H⁻", "eV": {"ωB97M-V": 3.77, "PBE0-D3(BJ)": 3.71, "r²SCAN-D4": 3.57, "B2GP-PLYP-D3(BJ)": 3.9, "CCSD(T)": 3.76}, "agreement": "They agree on its sign, and span 0.33 eV (9% of ωB97M-V's).", "of_which_eV": {"zero-point": -0.32, "spin–orbit": 0.0}}, {"ion pair": "e⁻ + BH2(NHtBu) → BH(NHtBu)⁺ + H⁻ + e⁻", "eV": {"ωB97M-V": 9.85, "PBE0-D3(BJ)": 10.01, "r²SCAN-D4": 9.94, "B2GP-PLYP-D3(BJ)": 10.07, "CCSD(T)": 10.0}, "agreement": "They agree on its sign, and span 0.22 eV (2% of ωB97M-V's).", "of_which_eV": {"zero-point": -0.32, "spin–orbit": 0.0}}]}, {"parts": [{"species": "BH2", "name": "boron dihydride", "spins": {"BH2": "doublet", "BH2⁺": "singlet", "BH2⁻": "triplet"}, "in_ωB97M-V_eV": {"adiabatic ionisation energy": 8.16, "adiabatic electron affinity": 0.27}}, {"species": "NHtBu", "name": "tert-butylaminyl radical", "spins": {"NHtBu": "doublet", "NHtBu⁺": "singlet", "NHtBu⁻": "singlet"}, "in_ωB97M-V_eV": {"adiabatic ionisation energy, to NHtBu⁺ (rearranged)": 4.91, "adiabatic electron affinity": 0.74}, "notes": ["NHtBu⁺ has 1 stretched or broken C–C bond (2.46 Å) and 1 new C–N contact at a bonding distance (1.47 Å).", "In the search's def2-SVP, the lowest form with the neutral's bonds is a triplet 4.4 eV higher, which may not be a minimum."]}], "thresholds": [{"bond dissociation energy at 0 K": "BH2(NHtBu) → BH2 + NHtBu", "eV": {"ωB97M-V": 5.9, "PBE0-D3(BJ)": 5.72, "r²SCAN-D4": 5.54, "B2GP-PLYP-D3(BJ)": 5.78, "CCSD(T)": 5.84}, "agreement": "They agree on its sign, and span 0.36 eV (6% of ωB97M-V's).", "of_which_eV": {"zero-point": -0.35, "spin–orbit": 0.0}}, {"dissociative ionisation": "e⁻ + BH2(NHtBu) → BH2⁺ + NHtBu + 2 e⁻", "eV": {"ωB97M-V": 14.06, "PBE0-D3(BJ)": 14.15, "r²SCAN-D4": 14.09, "B2GP-PLYP-D3(BJ)": 13.99, "CCSD(T)": 14.05}, "agreement": "They agree on its sign, and span 0.16 eV (1% of ωB97M-V's).", "of_which_eV": {"zero-point": -0.27, "spin–orbit": 0.0}, "dissociation_energy_of_BH2(NHtBu)⁺_into_these_in_ωB97M-V_eV": 4.77}, {"dissociative ionisation": "e⁻ + BH2(NHtBu) → BH2 + NHtBu⁺ (rearranged) + 2 e⁻", "eV": {"ωB97M-V": 10.81, "PBE0-D3(BJ)": 10.67, "r²SCAN-D4": 10.58, "B2GP-PLYP-D3(BJ)": 10.7, "CCSD(T)": 10.88}, "agreement": "They agree on its sign, and span 0.30 eV (3% of ωB97M-V's).", "of_which_eV": {"zero-point": -0.24, "spin–orbit": 0.0}, "dissociation_energy_of_BH2(NHtBu)⁺_into_these_in_ωB97M-V_eV": 1.52}, {"dissociative attachment": "e⁻ + BH2(NHtBu) → BH2⁻ + NHtBu", "eV": {"ωB97M-V": 5.63, "PBE0-D3(BJ)": 5.32, "r²SCAN-D4": 5.05, "B2GP-PLYP-D3(BJ)": 5.64, "CCSD(T)": 5.58}, "agreement": "They agree on its sign, and span 0.59 eV (10% of ωB97M-V's).", "of_which_eV": {"zero-point": -0.37, "spin–orbit": 0.0}}, {"dissociative attachment": "e⁻ + BH2(NHtBu) → BH2 + NHtBu⁻", "eV": {"ωB97M-V": 5.16, "PBE0-D3(BJ)": 5.12, "r²SCAN-D4": 4.91, "B2GP-PLYP-D3(BJ)": 5.05, "CCSD(T)": 5.03}, "agreement": "They agree on its sign, and span 0.25 eV (5% of ωB97M-V's).", "of_which_eV": {"zero-point": -0.4, "spin–orbit": 0.0}}, {"ion pair": "e⁻ + BH2(NHtBu) → BH2⁻ + NHtBu⁺ (rearranged) + e⁻", "eV": {"ωB97M-V": 10.54, "PBE0-D3(BJ)": 10.26, "r²SCAN-D4": 10.09, "B2GP-PLYP-D3(BJ)": 10.56, "CCSD(T)": 10.62}, "agreement": "They agree on its sign, and span 0.53 eV (5% of ωB97M-V's).", "of_which_eV": {"zero-point": -0.26, "spin–orbit": 0.0}}]}], "notes": ["In ωB97M-V the lowest dissociative ionisation here is e⁻ + BH2(NHtBu) → BH(NHtBu)⁺ + H + 2 e⁻, at 10.61 eV. Another is lower in r²SCAN-D4.", "In ωB97M-V the lowest dissociative attachment here is e⁻ + BH2(NHtBu) → BH(NHtBu) + H⁻, at 3.77 eV. It's the lowest in the other methods too."]}, "structures": [{"species": "BH2(NHtBu)", "spin": "singlet", "in_ωB97X-D3(BJ)": {"parts": [{"part": "B", "count": 1, "Hirshfeld_charge_e": 0.1}, {"part": "H", "count": 2, "distances_Å": {"B–H": 1.198}, "Hirshfeld_charge_e": -0.07}, {"part": "NHtBu", "count": 1, "distances_Å": {"B–N": 1.388}, "Hirshfeld_charge_e": 0.04}], "angles_degrees": {"H–B–H": [121], "H–B–N": [117, 122]}, "zero_point_energy_eV": 4.413, "atoms_Å": "B 0.000 0.000 0.000; H 0.298 -1.074 -0.437; H -1.139 0.259 0.283; C 2.714 2.140 -1.030; C 2.404 1.013 -0.034; C 2.882 -0.324 -0.597; C 3.102 1.294 1.305; N 0.950 0.992 0.200; H 3.798 2.224 -1.204; H 2.357 3.110 -0.647; H 2.218 1.949 -1.994; H 2.395 -0.551 -1.557; H 2.670 -1.150 0.098; H 3.970 -0.282 -0.763; H 2.886 0.492 2.028; H 2.753 2.247 1.736; H 4.193 1.363 1.173; H 0.623 1.873 0.573"}}, {"species": "BH2(NHtBu)⁺", "spin": "doublet", "⟨S²⟩_in_ωB97M-V": 0.76, "starts_relaxed": {"by the learned potential": 26, "by DFT": 2}, "in_ωB97X-D3(BJ)": {"parts": [{"part": "B", "count": 1, "Hirshfeld_charge_e": 0.3, "Hirshfeld_spin": 0.07}, {"part": "H", "count": 2, "distances_Å": {"B–H": 1.194}, "Hirshfeld_charge_e": 0.01, "Hirshfeld_spin": 0.04}, {"part": "NHtBu", "count": 1, "distances_Å": {"B–N": 1.465}, "Hirshfeld_charge_e": 0.69, "Hirshfeld_spin": 0.84}], "angles_degrees": {"H–B–H": [125], "H–B–N": [117, 118]}, "zero_point_energy_eV": 4.307, "atoms_Å": "B 0.000 0.000 0.000; H 0.079 -0.872 -0.812; H -0.833 0.854 -0.002; C 1.862 -0.620 3.247; C 0.761 0.123 2.483; C 0.855 1.664 2.751; C -0.640 -0.402 2.798; N 1.017 0.018 1.055; H 1.825 -1.700 3.039; H 1.710 -0.474 4.326; H 2.862 -0.235 2.992; H 0.081 2.212 2.197; H 1.848 2.060 2.498; H 0.686 1.794 3.831; H -1.421 0.151 2.253; H -0.720 -1.475 2.563; H -0.840 -0.276 3.871; H 2.006 -0.006 0.794"}}], "notes_on_the_results": {"doubts": ["The singlet of BH2⁻ lies too close to its triplet to be sure of its spin."]}, "run_times": ["ωB97X-D3(BJ) relaxations of a neutral species, with its vibrations, and its single points in four functionals and with spin–orbit coupling, and its ions at that structure, its Hartree–Fock orbitals and its dipole in small fields, in PySCF, 2 runs (17 to 18 atoms): 386 to 693 s each on 8 vCPUs (AMD EPYC).", "CCSD(T) in a quadruple-zeta basis, in PySCF, 8 runs (17 to 18 atoms): 163 to 1,495 s each on 16 vCPUs (AMD EPYC, Intel Xeon).", "search over the ions' shapes, conformers and spins, with the learned potential OrbMol-v2, 4 runs (3 to 18 atoms): 17 to 121 s each on 4 vCPUs (AMD EPYC, Intel Xeon).", "ωB97X-D3(BJ) relaxations of a cation, with its vibrations, and its single points in four functionals and with spin–orbit coupling, in PySCF, 2 runs (17 to 18 atoms): 227 to 624 s each on 8 vCPUs (AMD EPYC).", "ωB97X-D3(BJ) relaxations of an anion, in PySCF (18 atoms): 142 s on 8 vCPUs (Intel Xeon).", "search over shapes, conformers and spins, with the learned potential OrbMol-v2 (17 atoms): 40 s on 4 vCPUs (AMD EPYC).", "ωB97X-D3(BJ) relaxations of an anion, with its vibrations, and its single points in four functionals and with spin–orbit coupling, in PySCF (17 atoms): 445 s on 8 vCPUs (Intel Xeon).", "ωB97X-D3(BJ) relaxations of a neutral species, with its vibrations, and its single points in four functionals and with spin–orbit coupling, and its ions at that structure, its Hartree–Fock orbitals and its dipole in small fields, in PySCF, 3 runs (1 to 15 atoms): 6 to 925 s each on 4 vCPUs (AMD EPYC).", "CCSD(T) in a quadruple-zeta basis, in PySCF, 6 runs (1 to 3 atoms): 4 to 11 s each on 4 vCPUs (AMD EPYC).", "ωB97X-D3(BJ) relaxations of a cation, with its vibrations, and its single points in four functionals and with spin–orbit coupling, in PySCF, 3 runs (1 to 15 atoms): 4 to 662 s each on 4 vCPUs (AMD EPYC, Intel Xeon).", "ωB97X-D3(BJ) relaxations of an anion, with its vibrations, and its single points in four functionals and with spin–orbit coupling, in PySCF, 3 runs (1 to 15 atoms): 4 to 408 s each on 4 vCPUs (AMD EPYC).", "CCSD(T) in a quadruple-zeta basis, in PySCF, 6 runs (15 atoms): 171 to 1,075 s each on 8 vCPUs (AMD EPYC)."]}